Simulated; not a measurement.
{"property": "energy of a planar fault", "host": "ZnTe", "host_structure": "zinc-blende", "fault": "coherent twin boundary on (1 1 1)", "condition": "2×10²⁰ free electrons per cm³", "series": ["The coherent twin boundary on (1 1 1) in zinc-blende ZnTe, by free carriers"], "definition": "The energy is the excess over the perfect crystal, for each unit of the fault's area. The twin is a rotated one, which keeps the crystal's polarity. The carriers have a uniform background of opposite charge in place of dopants, in the neutral crystal's lattice. The smearing weakens their binding, and a deep level can draw only on the carriers of this short cell.", "method": "r²SCAN, with plane waves and PAW, in a periodic cell of 40 atoms with no vacuum, and two boundaries in its 71 Å. The stacking defines the structure, so none was searched for. The atoms and the cell relaxed along the normal, keeping the threefold symmetry. The plane waves faded out smoothly about a cutoff of 360 eV, with Gaussian smearing of 0.1 eV, and energies are taken to zero width. It was relaxed on 12×12×1 k-points, and its energy is on 23×23×2. The DFT code's search for lower electronic states ran on each final structure, and included magnetic ones. HSE06, PBEsol and LDA repeated it as single points on r²SCAN's structures, at 300, 300 and 300 eV. The structures were scaled by 0.992 for PBEsol and 0.981 for LDA, which brings the pure host to that functional's own volume. HSE06 took the coarser mesh, and its energies add r²SCAN's change from that to the finer one. There is no spin–orbit coupling, and no vibration or temperature. Neighbours are listed out to 3.23 Å, or to 1.22 times the nearest one's distance if that is more.", "known_errors": "Against measured intrinsic, I2 and single Shockley faults in 20 semiconductors, the median error was 10% (6 mJ/m²) in r²SCAN, 11% in HSE06, 18% in PBEsol and 29% in LDA. r²SCAN missed by a factor of 1.7 to 4.6 in ZnO, where it was low, and in GaN, InN, BeO, ZnS and ZnSe, where it was high. Other stackings' energies weren't checked. Cells half as long again moved 14 faults' energies by 1.2 mJ/m² (0.5%) on average, and at most by 9 (2.5%). The effect of strain or of carriers hasn't been checked against measurements.", "fault_energy_mJ_per_m2": {"r2SCAN": 11.8, "HSE06": 10.0, "PBEsol": 11.3, "LDA": 12.2}, "agreement": "The methods agree on the sign. They span 2.2, or 19% of their mean size.", "at_the_fault_r2SCAN": {"energy_for_each_cell_of_the_plane_meV": 12.0, "area_of_that_cell_ang2": 16.19, "on_the_coarser_mesh_mJ_per_m2": 11.9, "expansion_along_the_normal_ang": 0.008, "layers_by_cubic_or_hexagonal_stacking": "ccccchccccccccchcccc", "nearest_inequivalent_atoms": [{"element": "Zn", "height_ang": -4.86, "stacking": "cubic", "neighbours_ang": "4 Te at 2.647", "bader_charge_e": 0.6}, {"element": "Te", "height_ang": -2.21, "stacking": "cubic", "neighbours_ang": "4 Zn at 2.648", "bader_charge_e": -0.61}, {"element": "Zn", "height_ang": -1.33, "stacking": "hexagonal", "neighbours_ang": "3 Te at 2.649, 1 Te at 2.657", "bader_charge_e": 0.6}, {"element": "Te", "height_ang": 1.33, "stacking": "hexagonal", "neighbours_ang": "3 Zn at 2.648, 1 Zn at 2.657", "bader_charge_e": -0.61}, {"element": "Zn", "height_ang": 2.21, "stacking": "cubic", "neighbours_ang": "4 Te at 2.647", "bader_charge_e": 0.6}, {"element": "Te", "height_ang": 4.86, "stacking": "cubic", "neighbours_ang": "4 Zn at 2.647", "bader_charge_e": -0.61}]}, "perfect_crystal_r2SCAN": {"space_group": "F-43m (216)", "unstrained_cell_to_which_the_indices_refer": {"a_ang": 6.114, "b_ang": 6.114, "c_ang": 6.114, "alpha": 90.0, "beta": 90.0, "gamma": 90.0}, "bulk_modulus_at_fixed_shape_and_sites_GPa": 50, "unstrained_gap_eV": 1.8, "atoms": [{"element": "Te", "neighbours_ang": "4 Zn at 2.648", "bader_charge_e": -0.61}, {"element": "Zn", "neighbours_ang": "4 Te at 2.648", "bader_charge_e": 0.6}]}, "structure_r2SCAN": {"space_group": "P6_3mc (186)", "cell_ang": [[4.323, 0.0, 0.0], [2.162, 3.744, 0.0], [0.0, 0.0, 70.618]], "atoms_ang": ["Zn 0.000 0.000 -0.008", "Te 0.000 0.000 2.640", "Zn 4.323 2.496 3.522", "Te 4.323 2.496 6.170", "Zn 2.162 1.248 7.052", "Te 2.162 1.248 9.700", "Zn 0.000 0.000 10.582", "Te 0.000 0.000 13.230", "Zn 4.323 2.496 14.111", "Te 4.323 2.496 16.758", "Zn 2.162 1.248 17.643", "Te 2.162 1.248 20.300", "Zn 4.323 2.496 21.185", "Te 4.323 2.496 23.830", "Zn 0.000 0.000 24.712", "Te 0.000 0.000 27.359", "Zn 2.162 1.248 28.241", "Te 2.162 1.248 30.889", "Zn 4.323 2.496 31.771", "Te 4.323 2.496 34.419", "Zn 0.000 0.000 35.301", "Te 0.000 0.000 37.949", "Zn 2.162 1.248 38.831", "Te 2.162 1.248 41.479", "Zn 4.323 2.496 42.361", "Te 4.323 2.496 45.008", "Zn 0.000 0.000 45.891", "Te 0.000 0.000 48.538", "Zn 2.162 1.248 49.420", "Te 2.162 1.248 52.066", "Zn 4.323 2.496 52.952", "Te 4.323 2.496 55.609", "Zn 2.162 1.248 56.494", "Te 2.162 1.248 59.139", "Zn 0.000 0.000 60.020", "Te 0.000 0.000 62.668", "Zn 4.323 2.496 63.550", "Te 4.323 2.496 66.198", "Zn 2.162 1.248 67.080", "Te 2.162 1.248 69.727"]}, "notes_on_the_results": {"doubts": ["In HSE06 the DFT code warned of excitonic_instability. That is a numerical caution on a cell with little or no gap, and not a finding."]}, "run_times": ["r²SCAN relaxation of the perfect crystal, in the DFT code (2 atoms): 9 s on 8 vCPUs (AMD EPYC).", "r²SCAN relaxation of a fault, with single points of it and of the perfect crystal, in the DFT code (40 atoms): 1,015 s on 16 vCPUs (Intel Xeon).", "HSE06 single points on r²SCAN's structures, in the DFT code (40 atoms): 43 s on one H100.", "PBEsol search for the perfect crystal's volume, in the DFT code (2 atoms): 5 s on 8 vCPUs (AMD EPYC).", "PBEsol single points on r²SCAN's structures, in the DFT code (40 atoms): 673 s on 16 vCPUs (AMD EPYC 9755).", "LDA search for the perfect crystal's volume, in the DFT code (2 atoms): 3 s on 8 vCPUs (AMD EPYC).", "LDA single points on r²SCAN's structures, in the DFT code (40 atoms): 560 s on 16 vCPUs (Intel Xeon)."]}